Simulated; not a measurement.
{"formula": "Ba2SrUO6", "space_group": "P2_1/c", "property": "phonon spectrum", "method": {"name": "harmonic phonons by finite displacements in r²SCAN", "program": "The DFT code for the forces and phonopy 4.13 for the interpolation, with our own scripts for the force constants and sums", "known_error": "In our tests of r²SCAN on insulators without moments, the highest optical frequency at Γ, without any longitudinal shift, was typically 1.3% from the measured one (91 crystals) and the entropy at 298 K 1.2% (62), with nine in ten within about 6 and 4%, but one soft polar mode was 30% too low."}, "notes": ["The force constants are from frozen waves at 8 distinct wavevectors, on a superlattice that is at least 12 Å across.", "The LO–TO splitting is from Born charges and ε∞ found by perturbation theory with r²SCAN.", "The sums over the modes are given whether or not the crystal survives to each temperature, and leave out anharmonicity and thermal expansion.", "An instability between the calculated wavevectors could be missed, as could a weak one to a uniform strain.", "The Debye temperature is that of a Debye spectrum with the same mean frequency, and can lie far from the usual one, which rests on the sound waves.", "The dispersion's lines are in the reciprocal axes of the conventional cell, and run from Γ up to the wave that doubles the primitive cell. A point with * is interpolated, which is least sure for the lowest branches, and can make a real mode imaginary. At ζ = 0 the longitudinal modes have their shift for that direction.", "Wavevectors q are in the reciprocal axes of the conventional cell.", "The vibrations are calculated without spin–orbit coupling, which can shift them with such heavy atoms.", "The remaining notes are on the crystal's structure and ground state.", "Where empty 5f levels set the gap, that in r²SCAN can be far narrower than a hybrid functional's, and we haven't tested it against measurement.", "With spin–orbit coupling a gap in r²SCAN is usually too narrow, so it needn't be nearer the real one than the gap without."], "structure": {"cell": {"a": 6.254, "b": 6.301, "c": 10.81, "beta": 125.09}, "sites": [["Ba", "4e", 0.2578, 0.0336, 0.7491], ["Sr", "2a", 0, 0, 0], ["U", "2d", 0.5, 0, 0.5], ["O", "4e", 0.1845, 0.0302, 0.2732], ["O", "4e", 0.2782, 0.6914, 0.043], ["O", "4e", 0.3634, 0.2343, 0.0524]], "relaxed_in": "r²SCAN", "starting_structure": "a calculated one from the Materials Project"}, "values": {"has_imaginary_modes": false, "highest_frequency_cm-1": 713, "optical_frequencies_at_gamma_cm-1": [64, 68, 74, 81, 81, 82, 85, 89, 92, 97, 105, 105, 106, 110, 112, 114, 135, 136, 147, 158, 160, 168, 169, 170, 178, 210, 214, 214, 223, 228, 229, 258, 258, 268, 273, 294, 299, 300, 308, 314, 319, 328, 336, 339, 378, 410, 422, 429, 486, 487, 494, 511, 513, 541, 551, 709, 713], "frequencies_at_zone_boundary_cm-1": {"q = (0, 0, 1/2)": [44, 44, 47, 47, 65, 65, 79, 79, 81, 81, 90, 90, 98, 98, 110, 110, 120, 120, 134, 134, 141, 141, 154, 154, 171, 171, 177, 177, 207, 207, 221, 221, 228, 228, 261, 261, 269, 269, 303, 303, 309, 309, 323, 323, 336, 336, 361, 361, 419, 419, 443, 443, 491, 491, 514, 514, 616, 616, 710, 710], "q = (0, 1/2, 1/2)": [45, 45, 60, 60, 64, 64, 65, 65, 82, 82, 86, 86, 115, 115, 117, 117, 125, 125, 130, 130, 134, 134, 155, 155, 166, 166, 176, 176, 208, 208, 218, 218, 236, 236, 261, 261, 282, 282, 296, 296, 306, 306, 316, 316, 342, 342, 369, 369, 413, 413, 428, 428, 495, 495, 511, 511, 633, 633, 706, 706], "q = (1/2, 0, 0)": [51, 54, 59, 60, 66, 66, 68, 73, 74, 83, 86, 86, 104, 104, 106, 112, 120, 121, 127, 130, 131, 140, 154, 158, 162, 166, 172, 182, 207, 209, 210, 211, 230, 235, 254, 259, 282, 284, 288, 288, 294, 309, 319, 320, 356, 357, 373, 375, 411, 419, 427, 431, 493, 501, 506, 511, 630, 636, 707, 708], "q = (0, 1/2, 0)": [54, 54, 61, 61, 69, 69, 73, 73, 76, 76, 86, 86, 96, 96, 120, 120, 122, 122, 127, 127, 140, 140, 157, 157, 168, 168, 179, 179, 206, 206, 218, 218, 242, 242, 256, 256, 276, 276, 298, 298, 311, 311, 319, 319, 335, 335, 364, 364, 421, 421, 435, 435, 505, 505, 511, 511, 621, 621, 707, 707], "q = (1/2, 0, 1/2)": [54, 54, 61, 61, 70, 70, 72, 72, 80, 80, 88, 88, 99, 99, 108, 108, 112, 112, 126, 126, 138, 138, 159, 159, 167, 167, 175, 175, 205, 205, 218, 218, 232, 232, 252, 252, 282, 282, 294, 294, 298, 298, 318, 318, 363, 363, 366, 366, 415, 415, 444, 444, 500, 500, 508, 508, 623, 623, 708, 708], "q = (1/2, 1/2, 1/2)": [56, 56, 63, 63, 65, 65, 78, 78, 81, 81, 89, 89, 99, 99, 101, 101, 110, 110, 132, 132, 149, 149, 152, 152, 159, 159, 173, 173, 213, 213, 227, 227, 237, 237, 261, 261, 273, 273, 284, 284, 304, 304, 307, 307, 348, 348, 373, 373, 429, 429, 494, 494, 500, 500, 543, 543, 555, 555, 709, 709], "q = (1/2, 1/2, 0)": [57, 57, 61, 61, 71, 71, 75, 75, 78, 78, 80, 80, 102, 102, 103, 103, 119, 119, 130, 130, 140, 140, 161, 161, 166, 166, 168, 168, 204, 204, 233, 233, 239, 239, 257, 257, 273, 273, 285, 285, 302, 302, 312, 312, 358, 358, 363, 363, 420, 420, 470, 470, 511, 511, 530, 530, 584, 584, 708, 708]}, "dispersion_cm-1": {"(ζ, 0, 0)": {"ζ = 0": [0, 0, 0, 64, 68, 74, 81, 81, 82, 86, 89, 92, 97, 105, 107, 109, 110, 112, 130, 135, 136, 147, 158, 161, 169, 170, 178, 191, 210, 214, 215, 223, 228, 232, 258, 259, 268, 273, 295, 299, 308, 310, 319, 328, 336, 338, 339, 378, 410, 422, 429, 486, 487, 508, 511, 541, 551, 634, 709, 713], "ζ = 1/4*": [32, 40, 58, 58, 68, 69, 74, 75, 79, 84, 85, 97, 100, 101, 108, 109, 116, 120, 121, 123, 139, 140, 153, 158, 168, 176, 178, 182, 202, 211, 213, 224, 230, 235, 255, 256, 272, 274, 291, 298, 301, 306, 316, 323, 347, 352, 363, 370, 414, 420, 422, 466, 492, 494, 511, 513, 609, 632, 709, 711], "ζ = 1/2": [51, 54, 59, 60, 66, 66, 68, 73, 74, 83, 86, 86, 104, 104, 106, 112, 120, 121, 127, 130, 131, 140, 154, 158, 162, 166, 172, 182, 207, 209, 210, 211, 230, 235, 254, 259, 282, 284, 288, 288, 294, 309, 319, 320, 356, 357, 373, 375, 411, 419, 427, 431, 493, 501, 506, 511, 630, 636, 707, 708]}, "(0, ζ, 0)": {"ζ = 0": [0, 0, 0, 65, 68, 74, 81, 82, 82, 85, 89, 92, 97, 105, 105, 108, 110, 114, 129, 135, 136, 150, 158, 160, 168, 170, 177, 189, 210, 214, 215, 223, 228, 229, 258, 265, 273, 294, 295, 299, 300, 308, 314, 319, 328, 336, 342, 378, 410, 422, 429, 486, 494, 506, 513, 541, 551, 632, 709, 713], "ζ = 1/4*": [31, 34, 54, 64, 71, 71, 74, 77, 81, 85, 85, 89, 97, 98, 109, 110, 116, 120, 127, 133, 134, 147, 159, 159, 168, 173, 175, 185, 209, 209, 217, 225, 226, 239, 256, 262, 274, 286, 296, 301, 302, 311, 316, 322, 330, 335, 352, 373, 414, 423, 424, 467, 496, 504, 506, 531, 587, 631, 708, 711], "ζ = 1/2": [54, 54, 61, 61, 69, 69, 73, 73, 76, 76, 86, 86, 96, 96, 120, 120, 122, 122, 127, 127, 140, 140, 157, 157, 168, 168, 179, 179, 206, 206, 218, 218, 242, 242, 256, 256, 276, 276, 298, 298, 311, 311, 319, 319, 335, 335, 364, 364, 421, 421, 435, 435, 505, 505, 511, 511, 621, 621, 707, 707]}, "(0, 0, ζ)": {"ζ = 0": [0, 0, 0, 64, 68, 76, 81, 81, 82, 86, 89, 92, 97, 105, 107, 110, 112, 113, 125, 135, 136, 147, 158, 164, 169, 169, 178, 190, 210, 214, 215, 223, 229, 232, 258, 262, 268, 273, 299, 300, 308, 314, 319, 323, 328, 336, 339, 378, 410, 422, 429, 487, 489, 511, 511, 541, 551, 630, 709, 713], "ζ = 1/4*": [23, 24, 44, 61, 62, 69, 72, 79, 82, 88, 91, 92, 98, 102, 105, 112, 114, 125, 126, 133, 136, 144, 150, 166, 170, 170, 177, 183, 207, 215, 215, 221, 227, 233, 259, 262, 267, 273, 300, 301, 310, 311, 317, 327, 330, 339, 343, 373, 412, 425, 426, 481, 490, 495, 512, 517, 588, 627, 709, 712], "ζ = 1/2": [44, 44, 47, 47, 65, 65, 79, 79, 81, 81, 90, 90, 98, 98, 110, 110, 120, 120, 134, 134, 141, 141, 154, 154, 171, 171, 177, 177, 207, 207, 221, 221, 228, 228, 261, 261, 269, 269, 303, 303, 309, 309, 323, 323, 336, 336, 361, 361, 419, 419, 443, 443, 491, 491, 514, 514, 616, 616, 710, 710]}}, "density_of_states": {"bin_width_cm-1": 40, "percent_of_modes": [1, 14, 14, 11, 7, 10, 6, 10, 4, 3, 5, 2, 6, 1, 1, 2, 0, 3]}, "mean_frequency_cm-1": 251, "mean_frequency_by_element_cm-1": {"Ba": 94, "Sr": 154, "U": 168, "O": 334}, "debye_temperature_of_the_mean_frequency_K": 482, "widest_gap_cm-1": 68, "branch_groups": [{"branches": 28, "range_cm-1": [0, 193], "kinetic_energy_percent": {"Ba": 41, "O": 23, "Sr": 20, "U": 16}}, {"branches": 6, "range_cm-1": [201, 244], "kinetic_energy_percent": {"O": 86}}, {"branches": 14, "range_cm-1": [251, 378], "kinetic_energy_percent": {"O": 93}}, {"branches": 8, "range_cm-1": [409, 543], "kinetic_energy_percent": {"O": 94}}, {"branches": 2, "range_cm-1": [551, 638], "kinetic_energy_percent": {"O": 93}}, {"branches": 2, "range_cm-1": [706, 713], "kinetic_energy_percent": {"O": 100}}], "zero_point_energy_meV_per_atom": 46.7, "vibrational_free_energy_meV_per_atom": {"50 K": 46, "100 K": 43, "200 K": 27, "298 K": 2, "600 K": -114, "1000 K": -325}, "vibrational_entropy_J_per_K_mol_atoms": {"50 K": 3.3, "100 K": 9.5, "200 K": 20.3, "298 K": 28.3, "600 K": 44.3, "1000 K": 56.7}, "isochoric_heat_capacity_J_per_K_mol_atoms": {"50 K": 6.1, "100 K": 12.2, "200 K": 18.7, "298 K": 21.4, "600 K": 23.9, "1000 K": 24.6}, "isochoric_specific_heat_at_298_K_J_per_g_K": 0.308, "mean_on_site_force_constant_N_per_m": {"Ba": 91, "Sr": 137, "U": 652, "O": 130}, "rms_displacement_along_one_axis_at_298_K_Å": {"Ba": 0.097, "Sr": 0.08, "U": 0.064, "O": 0.117}, "rms_displacement_along_one_axis_at_0_K_Å": {"Ba": 0.039, "Sr": 0.038, "U": 0.026, "O": 0.066}, "rms_displacement_by_axis_at_298_K_Å": {"Ba": {"a": 0.095, "b": 0.099, "c": 0.097}, "Sr": {"a": 0.08, "b": 0.079, "c": 0.083}, "U": {"a": 0.063, "b": 0.064, "c": 0.065}, "O": {"a": 0.112, "b": 0.119, "c": 0.117}}}, "ground_state": {"method": "r²SCAN", "program": "dft", "energy_above_hull_meV_per_atom": 0, "magnetic_order": "none"}, "notes_on_the_results": {"notes": ["The optical frequencies at Γ are without the shift of the longitudinal modes, which takes none above the highest.", "The zone's boundary is listed only where a wave doubles the cell. The softest mode there has 44% of its kinetic energy on Ba, 29% on U, 16% on O and 11% on Sr."]}, "run_times": {"this_property": ["r²SCAN single point (20 atoms, 64 k-points): 31 s on 4 vCPUs (AMD EPYC).", "r²SCAN single point, 144 runs: from 12 s (20 atoms, 64 k-points) to 35 s (40 atoms, 32 k-points) on 16 vCPUs (AMD EPYC), summing to 60 min.", "r²SCAN DFPT permittivity and Born charges with their ground state (20 atoms, 48 k-points, 128-point k-mesh for the field's response in a reduced basis): 3.8 min on 16 vCPUs (AMD EPYC).", "phonopy, phonon spectrum and thermal properties from given force constants (20 atoms): 4 s on 4 vCPUs (AMD EPYC).", "phonopy, phonon density of states from given force constants (20 atoms): 2 s on 4 vCPUs (AMD EPYC).", "phonopy, phonon dispersion from given force constants (20 atoms): 2 s on 4 vCPUs (AMD EPYC).", "Together these used 17 vCPU-hours."]}}